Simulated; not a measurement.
{"formula": "Li4TaNb3O12", "space_group": "R3", "property": "dielectric response", "method": {"name": "r²SCAN perturbation theory, at 0 K", "program": "dft", "known_error": "In our tests against measurements, in r²SCAN, electronic permittivities under 5, in transition metals' compounds, were typically 10% off (4 crystals), and static ones from 20 to 40 were 16% off (20, mostly measured at room temperature)."}, "notes": ["The indices and the reflectance, at normal incidence, hold well below the gap and above the vibrations, and the polarisability is by Clausius and Mossotti's relation. A single permittivity is a mean over directions, and the single index and the reflectance follow from the mean electronic permittivity. The principal indices are listed lowest first, and the birefringence is their spread.", "Tensors have x along a and y in the plane of a and b, and a Born tensor is that of the atom at its site's listed position, with a row for each direction of the field. An element's sites are numbered in the structure's order.", "The listed frequencies are harmonic, at Γ and transverse, with each degenerate set given once. Stability away from Γ wasn't calculated.", "The static permittivity is for a cell that keeps its shape, so it leaves out any part from a piezoelectric strain.", "The values leave out spin–orbit coupling.", "The remaining notes are on the crystal's structure and ground state.", "In a wide-gap oxide of Ti, V, Nb, Ta, Mo or W, the gap in r²SCAN is typically 0 to 15% below the measured edge of absorption, by our tests."], "caution": "Some of these results are doubtful; see the notes after them.", "values": {"static_permittivity": 36.0, "electronic_permittivity": 4.86, "ionic_permittivity": 31.2, "refractive_index": 2.2, "principal_refractive_indices": [2.179, 2.217, 2.217], "birefringence": 0.038, "reflectance_below_the_gap": 0.141, "electronic_polarisability_Å3_per_formula_unit": 28.4, "static_permittivity_tensor": [[40.8, 0, 0], [0, 40.8, 0], [0, 0, 26.5]], "electronic_permittivity_tensor": [[4.91, 0, 0], [0, 4.91, 0], [0, 0, 4.75]], "born_charges_e": [{"site": "Li1", "mean": 1.14, "tensor": [[1.17, -0.24, 0], [0.24, 1.17, 0], [0, 0, 1.08]]}, {"site": "Li2", "mean": 1.13, "tensor": [[1.2, 0.24, 0], [-0.24, 1.2, 0], [0, 0, 1.0]]}, {"site": "Li3", "mean": 1.13, "tensor": [[1.19, -0.24, 0], [0.24, 1.19, 0], [0, 0, 1.0]]}, {"site": "Li4", "mean": 1.13, "tensor": [[1.18, 0.2, 0], [-0.2, 1.18, 0], [0, 0, 1.02]]}, {"site": "Ta", "mean": 7.02, "tensor": [[7.12, 1.5, 0], [-1.5, 7.12, 0], [0, 0, 6.83]]}, {"site": "Nb1", "mean": 6.98, "tensor": [[7.12, -1.44, 0], [1.44, 7.12, 0], [0, 0, 6.68]]}, {"site": "Nb2", "mean": 6.98, "tensor": [[7.17, -1.48, 0], [1.48, 7.17, 0], [0, 0, 6.62]]}, {"site": "Nb3", "mean": 7.03, "tensor": [[7.25, 1.54, 0], [-1.54, 7.25, 0], [0, 0, 6.58]]}, {"site": "O1", "mean": -2.71, "tensor": [[-3.66, -0.87, -1.65], [-0.95, -1.95, -0.79], [-1.54, -0.71, -2.54]]}, {"site": "O2", "mean": -2.7, "tensor": [[-3.1, -1.14, -1.42], [-1.04, -2.38, -0.95], [-1.39, -0.98, -2.63]]}, {"site": "O3", "mean": -2.72, "tensor": [[-3.18, -1.23, -1.5], [-1.15, -2.45, -1.02], [-1.39, -0.98, -2.53]]}, {"site": "O4", "mean": -2.71, "tensor": [[-3.62, -0.85, -1.6], [-0.9, -1.94, -0.75], [-1.54, -0.69, -2.58]]}], "infrared_active_frequencies_cm-1": [126, 142, 154, 171, 194, 213, 223, 242, 243, 246, 264, 267, 274, 279, 305, 319, 346, 348, 350, 352, 363, 366, 375, 395, 398, 400, 438, 453, 461, 468, 577, 619, 620, 626, 667, 869, 876, 898], "permittivity_that_each_adds": [0.49, 0.14, 13.8, 0.07, 0.0, 0.02, 0.16, 0.13, 6.16, 0.06, 3.73, 0.02, 0.01, 0.0, 0.01, 1.87, 0.01, 0.01, 0.02, 0.46, 0.66, 0.03, 0.17, 0.0, 0.0, 0.0, 0.12, 0.0, 0.0, 0.0, 1.99, 0.92, 0.01, 0.05, 0.04, 0.0, 0.0, 0.0], "other_optical_frequencies_cm-1": [], "highest_polar_longitudinal_frequency_cm-1": 898}, "structure": {"cell": {"a": 5.137, "c": 27.725}, "sites": [["Li", "3a", 0, 0, 0], ["Li", "3a", 0, 0, 0.248], ["Li", "3a", 0, 0, 0.4984], ["Li", "3a", 0, 0, 0.7486], ["Ta", "3a", 0, 0, 0.3573], ["Nb", "3a", 0, 0, 0.1076], ["Nb", "3a", 0, 0, 0.6077], ["Nb", "3a", 0, 0, 0.8577], ["O", "9b", 0.0099, 0.3783, 0.4732], ["O", "9b", 0.0105, 0.6318, 0.723], ["O", "9b", 0.0101, 0.6316, 0.2232], ["O", "9b", 0.0108, 0.3799, 0.9732]], "relaxed_in": "r²SCAN", "starting_structure": "an ordered model of a disordered alloy, made by putting other elements into a structure from the Materials Project or the Crystallography Open Database and relaxing it with the learned potential PET-OMat"}, "ground_state": {"method": "r²SCAN", "program": "dft", "energy_above_hull_meV_per_atom": 1, "magnetic_order": "none"}, "notes_on_the_results": {"notes": ["The k-mesh may be coarse for the vibrations. It wasn't refined further, since a small error in their forces would change the static permittivity by under 4%.", "Of the 31.2 that the ions add to the mean permittivity, 13.8 comes from the vibration at 154 cm⁻¹ (kinetic energy 65% O and 28% Nb), 6.16 from that at 243 cm⁻¹ (69% O and 19% Nb) and 3.73 from that at 264 cm⁻¹ (89% O). The lowest vibration that adds 0.1 or more is at 126 cm⁻¹ (42% Ta, 27% O and 26% Nb), and adds 0.49. The polar vibrations' mean frequency, weighted by what each adds and taken over inverse squares, is 194 cm⁻¹.", "The lowest optical vibration's kinetic energy is 42% Ta, 27% O and 26% Nb, and the highest one's 98% O."]}, "run_times": {"this_property": ["r²SCAN DFPT Γ-point phonons, permittivity and Born charges with their ground state (20 atoms, 49 k-points, 49-point k-mesh for the density and further k-points of its own for the field's response): 37 s on 16 vCPUs (AMD EPYC)."]}}